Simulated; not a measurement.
{"formula": "ZnS", "space_group": "R3m", "property": "spin–orbit splittings at the band edges", "method": {"name": "r²SCAN with spin–orbit coupling", "program": "dft", "known_error": "In our tests on 11 semiconductors with no atom heavier than tellurium, r²SCAN's split-off energies were typically 5% under the measured ones (in Carrier and Wei, arXiv:cond-mat/0403409), while its gaps are usually too narrow, and its spin splittings have had only one test against measurement (Sakano et al., arXiv:1205.3005)."}, "notes": ["The bands, and so the gap, were made self-consistent with spin–orbit coupling, with no atom moved.", "The remaining notes are on the crystal's structure and ground state.", "A crystal with this formula and space group has been made, but this one began from another, predicted structure, and needn't have the same arrangement of atoms.", "The gap in r²SCAN is typically 20 to 30% too narrow, by our tests."], "caution": "Some of these results are doubtful; see the notes after them.", "values": {"r²SCAN_gap_without_the_coupling_eV": 2.73, "r²SCAN_gap_with_the_coupling_eV": 2.71, "valence_top_at": "Γ", "conduction_bottom_at": "Γ", "valence_spin_splitting_meV": 0, "valence_spin_splitting_coefficient_α_eV_Å": "under 0.05", "conduction_spin_splitting_meV": 0, "conduction_spin_splitting_coefficient_α_eV_Å": "under 0.05"}, "measured": ["Measured on ZnS (phase not stated): band gap 3.66 eV (300 K).", "Measured on ZnS (phase not stated): band gap 3.8 eV (298 K).", "Measured on ZnS (sphalerite, F-43m): band gap 3.7 eV (0 K)."], "structure": {"cell": {"a": 3.809, "c": 56.071}, "sites": [["Zn", "3a", 0, 0, 0], ["Zn", "3a", 0, 0, 0.1112], ["Zn", "3a", 0, 0, 0.2223], ["Zn", "3a", 0, 0, 0.3889], ["Zn", "3a", 0, 0, 0.6112], ["Zn", "3a", 0, 0, 0.8334], ["S", "3a", 0, 0, 0.0416], ["S", "3a", 0, 0, 0.1528], ["S", "3a", 0, 0, 0.264], ["S", "3a", 0, 0, 0.4306], ["S", "3a", 0, 0, 0.6528], ["S", "3a", 0, 0, 0.8751]], "relaxed_in": "r²SCAN", "starting_structure": "a calculated one from the Materials Project"}, "ground_state": {"method": "r²SCAN", "program": "dft", "energy_above_hull_meV_per_atom": 0, "magnetic_order": "none"}, "notes_on_the_results": {"notes": ["Without the coupling, the valence edge at Γ has three levels within 29 meV. With it, the second pair of levels there lies 15 meV lower than the first, and the third 68 meV lower. The closest fit to one threefold level has a split-off energy of 55 meV. That doesn't count as a value, since without the coupling another level lies only 220 meV beyond them, and may be among those pairs.", "Without the coupling, the conduction edge isn't a threefold level that lies clear of the other bands, so it gets no split-off energy.", "Spins at the valence edge: the band's two branches lie within 1 meV of each other. Near Γ they have no splitting that is linear in k, or one with a coefficient under 0.05 eV Å. The fit gives about 0.009, which is too small to be resolved here.", "Spins at the conduction edge: the band's two branches lie within 1 meV of each other. Near Γ they have no splitting that is linear in k, or one with a coefficient under 0.05 eV Å."]}, "run_times": {"this_property": ["r²SCAN+SOC single point with band energies (12 atoms, 49 k-points, with a search for the band edges over many further k-points): 20 s on 16 vCPUs (Intel Xeon)."]}}